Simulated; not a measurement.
{"formula": "Co2Pt", "space_group": "C2/m", "property": "magnetic ground state among collinear orders", "method": {"name": "r²SCAN", "program": "dft", "known_error": "On metals of V to Ni other than oxides and halides in our tests, it told rightly whether a magnet has a net moment or is an antiferromagnet in 82 of 96, made strong magnets' net moments 14% too large on average, and gave moments to 13 of 22 that have no magnetic order. Its competing phases and elements may have used any of our builds. Put on one zero, their energies agreed within 0.13 meV per atom in nine of ten, but about one magnetic run in fifty ended in another state."}, "notes": ["The moments are spins alone, and a site's is that within a sphere whose radius is about 0.4 of its atom's shortest bond.", "A label such as Co1 counts that element's sites, in the structure's order.", "The values with spin–orbit coupling rest on a further run, with no atom moved and the spins started along c. All the others leave it out.", "Moments that are too large can reverse the polarisation's sign, as they do in iron.", "r²SCAN puts the magnetic metals Cr, Fe and Co too low in energy beside many of their compounds, so one that has been made can seem unstable, most of all where that element is among its competing phases.", "In our tests r²SCAN made most magnetic metals' net moments too large, a few by over half. A weak moment can be several times too large, and even a large one may not be real."], "caution": "Some of these results are doubtful; see the notes after them.", "structure": {"cell": {"a": 9.194, "b": 2.741, "c": 6.276, "beta": 108.66}, "sites": [["Co", "4i", 0.0319, 0, 0.2479], ["Co", "4i", 0.3533, 0, 0.971], ["Pt", "4i", 0.3318, 0, 0.3777]], "relaxed_in": "r²SCAN", "starting_structure": "a calculated one from the Alexandria database"}, "values": {"magnetic_order": "ferromagnetic", "kind_of_order_is_decided_in_this_method": true, "net_moment_μB_per_formula_unit": 4.35, "magnetisation_T": 1.35, "site_moments_μB": {"Co1": 2.14, "Co2": 2.08, "Pt": 0.36}, "spin_polarisation_at_fermi_level_percent": -68, "with_spin_orbit": {"sizes_of_spin_moments_μB": {"Co": 2.11, "Pt": 0.37}, "net_spin_moment_μB_per_formula_unit": 4.35}, "without_it_on_the_same_k_points": {"sizes_of_spin_moments_μB": {"Co": 2.11, "Pt": 0.38}, "net_spin_moment_μB_per_formula_unit": 4.37}, "list_of_orders": [{"order": "parallel spins", "energy_meV_per_magnetic_atom": 0}, {"order": "spins opposed in none of the Co1–Co2 pairs at 2.41 Å, none of the Co2–Co2 pairs at 2.46 Å and all of the Co1–Co1 pairs at 3.40 Å", "energy_meV_per_magnetic_atom": 34}, {"order": "spins opposed in none of the Co1–Co2 pairs at 2.41 Å, all of the Co2–Co2 pairs at 2.46 Å and none of the Co1–Co1 pairs at 3.40 Å", "energy_meV_per_magnetic_atom": 142}, {"order": "spins opposed in all of the Co1–Co2 pairs at 2.41 Å, none of the Co2–Co2 pairs at 2.46 Å and all of the Co1–Co1 pairs at 3.40 Å", "energy_meV_per_magnetic_atom": 398}]}, "ground_state": {"method": "r²SCAN", "program": "dft", "energy_above_hull_meV_per_atom": 40}, "notes_on_the_results": {"notes": ["By their coarse meshes of k-points, the list's energies can be several meV off.", "The polarisation is averaged over about 0.1 eV, and is negative since it favours the minority spin.", "This is the lowest state found from 27 collinear starts. The list's distances and energies, per Co, are from rougher runs with fewer k-points, on the structure relaxed from parallel spins. With the two compared states relaxed and with the full k-points, the best other state lies 32 meV per Co higher. The list leaves out further states, from +147 up."]}}